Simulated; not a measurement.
{"formula": "Tm5Os4Ge10", "space_group": "P4/mbm", "property": "Bader charges", "method": {"name": "r²SCAN, with Bader's analysis of the density", "program": "our DFT code", "known_error": "In our tests on ten compounds of lanthanides with 4f in the core, our DFT code's charge on the lanthanide was 0.03 to 0.08 e higher than VASP's, and no other element's differed by more."}, "notes": ["Sites are numbered by element in the order of the structure's list, and are given only where an element's atoms differ by 0.05 e or more.", "A Bader charge is not an oxidation state: in a salt it's usually smaller, and in an alloy it also counts how the atoms share the space.", "Our own script averages the atoms' charges, and gives any maximum of the density on a bond between two like atoms of a non-metal or metalloid to those atoms.", "Electrons between the atoms, as in an electride, count as an atom's unless the density has a maximum there.", "The values leave out spin–orbit coupling.", "The remaining notes are on the crystal's structure and ground state.", "Tm is calculated as trivalent, with its 4f electrons held in the core, so their moment and levels are left out. Its PAW file is pslibrary's, regenerated with an added f projector that was set by agreement with VASP.", "The ground state's values with spin–orbit coupling are our DFT code's without it, plus the changes that VASP finds in r²SCAN, since our DFT code can't add it with our PAW files that hold 4f electrons in the core."], "values": {"mean_charges_e": {"Tm": 1.65, "Os": -1.17, "Ge": -0.36}, "charges_of_unlike_sites_e": {"Tm1": 1.64, "Tm2": 1.7, "Tm3": 1.61, "Ge1": -0.66, "Ge2": -0.37, "Ge3": -0.19}, "mean_basin_volumes_Å3": {"Tm": 15.4, "Os": 22.2, "Ge": 19.1}}, "structure": {"cell": {"a": 12.951, "c": 4.255}, "sites": [["Tm", "2a", 0, 0, 0], ["Tm", "4h", 0.1181, 0.6181, 0.5], ["Tm", "4h", 0.328, 0.828, 0.5], ["Os", "8i", 0.0183, 0.2473, 0], ["Ge", "4g", 0.4324, 0.9324, 0], ["Ge", "8i", 0.165, 0.8008, 0], ["Ge", "8j", 0.0084, 0.1569, 0.5]], "relaxed_in": "r²SCAN", "starting_structure": "a calculated one from the Materials Project"}, "ground_state": {"method": "r²SCAN", "program": "our DFT code", "energy_above_hull_meV_per_atom": 7, "magnetic_order_without_4f_moments": "none"}, "run_times": {"this_property": ["Our DFT code, r²SCAN single point with Bader charges (38 atoms, 126 k-points): 60 s on 16 vCPUs (AMD EPYC)."]}}